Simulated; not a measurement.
{"formula": "KLaP2S6", "space_group": "P2_1/c", "property": "refractive index and optical absorption", "method": {"name": "r²SCAN by independent particles, moved to HSE06's gap, without excitons, local fields, phonons or spin–orbit coupling", "program": "dft", "known_error": "In our tests on 54 crystals with direct gaps over 1.2 eV, it missed the refractive index measured below the gap by 3% on average, while Abbe numbers were about a quarter too high, and absorption near the edge was often only half the measured."}, "notes": ["Local fields, which are strong in a molecule or a molecular ion, would lower the index most along its bonds, and can halve the birefringence. r²SCAN misplaces the f levels of La, so the transitions from or to them are unreliable.", "The onsets share the error of HSE06's gap. In our tests on 150 semiconductors to which it gave 1 to 4 eV, HSE06 missed the measured gap by 0.3 eV on average, and was up to about 1 eV too narrow in ionic ones.", "Coordinates of k are in the reciprocal axes of the conventional cell.", "The remaining notes are on the crystal's structure and ground state.", "The gap in r²SCAN is typically 20 to 30% too narrow, by our tests."], "structure": {"cell": {"a": 12.103, "b": 7.608, "c": 11.451, "beta": 109.74}, "sites": [["K", "4e", 0.1293, 0.0949, 0.3736], ["La", "4e", 0.3505, 0.607, 0.5965], ["P", "4e", 0.2097, 0.6179, 0.2658], ["P", "4e", 0.3286, 0.1, 0.754], ["S", "4e", 0.1145, 0.5239, 0.3645], ["S", "4e", 0.1297, 0.7011, 0.0904], ["S", "4e", 0.2255, 0.2147, 0.1443], ["S", "4e", 0.323, 0.6932, 0.8604], ["S", "4e", 0.4099, 0.1833, 0.931], ["S", "4e", 0.4452, 0.5171, 0.1846]], "relaxed_in": "r²SCAN", "starting_structure": "a measured one from the Crystallography Open Database"}, "values": {"refractive_index_at_long_wavelengths": 2.23, "electronic_permittivity": 4.99, "refractive_index_at_589_nm": 2.33, "refractive_index_at_589_nm_by_polarisation": {"along b": 2.29, "at 6° from a": 2.3, "nearly perpendicular to the ab plane": 2.39}, "birefringence_at_long_wavelengths": 0.098, "birefringence_at_589_nm": 0.109, "abbe_number": 18, "onset_of_direct_absorption_at_1_per_μm_eV": 4.01, "onset_above_band_gap_eV": 0.06, "onset_of_direct_absorption_at_10_per_μm_eV": 4.21, "direct_absorption_at_589_nm_per_μm": 0, "efficiency_of_an_ideal_solar_cell_0.5_μm_thick_by_direct_absorption_percent": 0.0}, "ground_state": {"method": "r²SCAN", "program": "dft", "energy_above_hull_meV_per_atom": 0, "magnetic_order": "none"}, "notes_on_the_results": {"notes": ["Every transition is moved up by 0.81 eV, which makes the least direct gap 3.99 eV, as in HSE06. The band gap in HSE06 is 3.95 eV, and without phonons nothing is absorbed between the two.", "The transition across r²SCAN's least direct gap, at a point near k = (0, 0.09, 0), is weak: its Kane energy 2|p|²/m is 0.04 eV, as a mean over polarisations. The first transition at that point whose mean Kane energy is 1 eV or more lies 0.63 eV higher.", "The polarisations' onsets lie close together: their spread, from where one reaches 1 per μm to where all do, is 0.04 eV.", "Up to 11 eV, the mean ε₂, smoothed by 0.1 eV, has peaks of 7.6 at 5.8 eV and 6.3 at 9.4 eV."]}, "run_times": {"this_property": ["HSE06 single point with band energies (40 atoms, 9 k-points, bands at 10 k-points): 48 s on 32 vCPUs (AMD EPYC).", "r²SCAN single point with independent-particle optics (40 atoms, 16 k-points, 360 bands, k·p interpolation between the k-points): 91 s on 16 vCPUs (AMD EPYC).", "r²SCAN single point with independent-particle optics (40 atoms, 16 k-points, 1 k-point for the optics, 127 empty bands): 36 s on 16 vCPUs (AMD EPYC).", "Together these used 59 vCPU-minutes."]}}